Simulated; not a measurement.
{"formula": "Lu2CdSe4", "space_group": "Fd-3m", "property": "band gap", "method": {"name": "HSE06, without phonons or spin–orbit coupling, but for the values that name the coupling", "program": "dft", "known_error": "In our tests on 150 semiconductors to which it gave 1 to 4 eV, HSE06 missed the measured gap by 0.3 eV on average, and was up to about 1 eV too narrow in ionic ones."}, "notes": ["The change that spin–orbit coupling makes to the gap is from HSE06 made self-consistent with it.", "In our tests on 16 gaps under 4 eV, HSE06 with the coupling was 0.2 eV narrower than measured on average, and it can be 1 eV narrower in an ionic crystal."], "values": {"band_gap_eV": 1.51, "gap_type": "direct", "valence_top_at": "Γ", "conduction_bottom_at": "Γ", "least_direct_gap_eV": 1.51, "band_gap_with_spin_orbit_eV": 1.34, "least_direct_gap_with_spin_orbit_eV": 1.34}, "structure": {"origin_choice": 2, "cell": {"a": 11.498}, "sites": [["Lu", "16c", 0, 0, 0], ["Cd", "8b", 0.375, 0.375, 0.375], ["Se", "32e", 0.2426, 0.2426, 0.2426]], "relaxed_in": "r²SCAN+rVV10", "starting_structure": "a calculated one from the Materials Project"}, "ground_state": {"method": "r²SCAN+rVV10", "program": "dft", "energy_above_hull_meV_per_atom": 0, "band_gap_eV": 1.05, "magnetic_order": "none"}, "run_times": {"this_property": ["HSE06 single point (14 atoms, 4×4×4 k-mesh): 39 s on 16 vCPUs (AMD EPYC).", "r²SCAN+SOC single point with band energies (14 atoms, 16 k-points, with a search for the band edges over many further k-points): 13 s on 16 vCPUs (AMD EPYC).", "HSE06 single point with band energies (14 atoms, 3×3×3 k-mesh, bands at 1 k-point): 48 s on 16 vCPUs (AMD EPYC).", "HSE06+SOC single point (14 atoms, 3×3×3 k-mesh): 99 s on 32 vCPUs (AMD EPYC).", "r²SCAN single point, 2 runs (14 atoms): 9 s (3×3×3 k-mesh) and 14 s (5×5×5 k-mesh) on 4 vCPUs (AMD EPYC).", "r²SCAN single point with band energies, 2 runs (14 atoms, 3×3×3 k-mesh): 10 s (bands at 2 k-points) and 17 s (bands at 22 k-points) on 4 vCPUs (AMD EPYC).", "Together these used 83 vCPU-minutes."]}}